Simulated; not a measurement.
{"formula": "Ca2Pt2Sn", "space_group": "Immm", "property": "band gap", "method": {"name": "HSE06, without phonons or spin–orbit coupling", "program": "dft", "known_error": "In our tests HSE06 closed several narrow gaps, of up to 0.3 eV, and an optical one of 0.75 eV. A zero can also be false where the real crystal has a lower symmetry."}, "caution": "The crystal's structure or ground state is in some doubt; see the notes after the results.", "values": {"band_gap_eV": 0.0, "band_gap_with_spin_orbit_eV": null}, "structure": {"cell": {"a": 4.445, "b": 5.743, "c": 8.848}, "sites": [["Ca", "4i", 0, 0, 0.301], ["Pt", "4g", 0, 0.2665, 0], ["Sn", "2b", 0, 0.5, 0.5]], "relaxed_in": "r²SCAN", "starting_structure": "a calculated one from the Alexandria database"}, "ground_state": {"method": "r²SCAN", "program": "dft", "energy_above_hull_meV_per_atom": 29, "band_gap_eV": 0.0, "band_gap_with_spin_orbit_eV": 0.0, "magnetic_order": "none"}, "notes_on_the_results": {"notes": ["HSE06 with spin–orbit coupling wasn't run, since so plain a metal would have no gap with it either.", "The remaining notes are on the crystal's structure and ground state.", "The crystal lies 29 meV per atom above another structure of this formula, one built by analogy with a form of Ca₂Pt₂Ge, in space group C2/c."]}, "run_times": {"this_property": ["HSE06 single point with band energies (5 atoms, 135 k-points, bands at 7 k-points): 19 s on 16 vCPUs (Intel Xeon)."]}}